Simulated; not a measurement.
{"material": "MgY on Si(111)", "family": "metallic compounds on silicon and germanium", "design": {"semiconductor": "Si", "face": "(111)", "contact": "MgY"}, "name": "MgY on Si(111)", "semiconductor": "Si", "semiconductor_face": "(111)", "contact": "MgY", "contact_structure": "relaxed from COD 1539461", "contact_space_group": "Pm-3m", "spin": "none, so any magnetic order is left out", "terminating_element": null, "segregated_element": null, "method": "Periodic cells of alternating semiconductor and contact, each with two interfaces and its own orientation of the contact, which takes the strain. The learned potential PET-MAD chose each cell's endings and arrangement. Our DFT code then relaxed all but the semiconductor's middle in r²SCAN (PAW, 480 eV). A barrier joins r²SCAN's Fermi level to the bulk's HSE06 band edges through the electrostatic potential in that middle, with spin–orbit coupling in the valence edge. It and the interface energy are means of the cell's two interfaces. The interface energy is against the bulk semiconductor and the strained contact, whose strain energy is the learned potential's, at the chemical potentials given, which are in the middle of any range that is left free, and against the pure element for any added atoms. That with no reservoir has each cell at the potentials that favour it least, of those that the two crystals allow. A relaxation has settled once its forces are under 0.12 eV/Å and the next step promises under 0.03 eV, or once they are under 0.35 eV/Å and two steps have gained under 0.03 eV.", "check_against_measurements": {"summary": "This method failed its comparison with measurements on such contacts. Against published barriers of 12 compound contacts on Si and Ge, half of them sputtered nitrides and most with one reading, it was 0.30 eV off (root mean square). The difference between two contacts was 0.36 eV off, which is worse than the 0.26 eV of predicting none, and had the right sign in only 7 of 18 pairs that differ by 0.2 eV or more. Three of the nitrides, including the worst miss, had an amorphous layer at the interface, which the calculation lacks, but it fails without them too. SiGe and interface energies are unchecked. So these values are this method's, and aren't known to be a real contact's.", "properties": {}}, "notes": ["every interface is clean and at 0 K; the search lets the outer 3 to 4 Å of each crystal mix, which for a reactive metal can take up most or all of the contact, as that may be only 11 Å thick", "the search is short and can miss the lowest arrangement, and the barriers have no image lowering or band bending", "the k-mesh is shifted to leave out the zone's centre, so states at a band's very edge aren't sampled; a negative barrier means that the Fermi level lies in the band, and its size is rough", "VASP supplied the band edges' small steps from the k-mesh to the true extrema, and the spin–orbit shift"], "caution": "Some of these results are doubtful; see the notes after them.", "electron_barrier_eV": 0.29, "hole_barrier_eV": 0.83, "hse06_band_gap_eV": 1.12, "interface_energy_J_per_m2": -0.35, "interface_energy_with_no_reservoir_J_per_m2": -0.32, "values_are": "means over the cells", "cells_without_a_result": 0, "barrier_standard_error_eV": 0.08, "barrier_standard_error_is": "from the 0.14 eV by which such a contact's cells usually scatter", "chemical_potentials_against_the_elements_eV": {"Si": 0.0, "Mg": -0.13, "Y": -0.13}, "cells": [{"contact_face": "(111)", "contact_strains_percent": [6.9, 6.9], "area_angstrom2": 115.3, "formula": "Mg24Si140Y30", "electron_barrier_eV": 0.31, "hole_barrier_eV": 0.81, "interface_energy_J_per_m2": -0.38, "rough_electron_barriers_at_the_semiconductors_upper_and_lower_faces_from_the_field_in_its_middle_eV": [0.52, 0.11], "k_mesh": [4, 4, 1], "largest_force_eV_per_angstrom": 0.084, "relaxation_settled": true, "thickest_mixed_layer_angstrom": 2.9, "contact_atoms": 54, "contact_atoms_over_3.6_angstrom_from_the_semiconductors": 23, "structure_from_the_learned_potential": {"lattice_angstrom": [[11.539, 0.0, 0.0], [-5.77, 9.993, 0.0], [-2.509, -4.359, 37.839]], "species": ["Mg", "Mg", "Mg", "Mg", "Y", "Y", "Y", "Y", "Mg", "Mg", "Mg", "Mg", "Y", "Y", "Y", "Si", "Y", "Si", "Si", "Si", "Si", "Si", "Si", "Si", "Si", "Si", "Si", "Si", "Y", "Si", "Si", "Si", "Si", "Si", "Si", "Si", "Si", "Si", "Si", "Si", "Si", "Si", "Si", "Si", "Si", "Si", "Si", "Si", "Si", "Si", "Si", "Si", "Si", "Si", "Si", "Si", "Si", "Si", "Si", "Si", "Si", "Si", "Si", "Si", "Si", "Si", "Si", "Si", "Si", "Si", "Si", "Si", "Si", "Si", "Si", "Si", "Si", "Si", "Si", "Si", "Si", "Si", "Si", "Si", "Si", "Si", "Si", "Si", "Si", "Si", "Si", "Si", "Si", "Si", "Si", "Si", "Si", "Si", "Si", "Si", "Si", "Si", "Si", "Si", "Si", "Si", "Si", "Si", "Si", "Si", "Si", "Si", "Si", "Si", "Si", "Si", "Si", "Si", "Si", "Si", "Si", "Si", "Si", "Si", "Si", "Si", "Si", "Si", "Si", "Si", "Si", "Si", "Si", "Si", "Si", "Si", "Si", "Si", "Si", "Si", "Si", "Si", "Si", "Si", "Si", "Si", "Si", "Si", "Y", "Y", "Y", "Y", "Si", "Si", "Si", "Si", "Si", "Si", "Y", "Mg", "Si", "Mg", "Mg", "Mg", "Si", "Y", "Si", "Y", "Y", "Y", "Mg", "Mg", "Mg", "Mg", "Y", "Y", "Y", "Y", "Mg", "Mg", "Mg", "Mg", "Y", "Y", "Y", "Y", "Mg", "Mg", "Mg", "Mg", "Y", "Y", "Y", "Y"], "cartesian_positions_angstrom": [[6.898, 4.135, -15.946], [-1.883, 8.947, -15.934], [0.853, 4.138, -15.883], [3.879, 9.078, -15.824], [3.857, 2.448, -15.059], [9.635, 2.233, -14.711], [1.143, 7.475, -14.663], [6.57, 7.483, -14.672], [-1.956, 5.774, -14.307], [6.682, 0.755, -13.878], [3.829, 5.608, -13.82], [1.097, 0.813, -13.871], [6.856, 4.091, -12.656], [0.595, 4.29, -12.563], [-1.874, 8.921, -12.588], [4.657, 1.913, -12.529], [3.875, 9.154, -12.422], [-0.73, 1.86, -11.99], [8.442, 1.853, -11.959], [-4.633, 8.695, -11.944], [0.865, 8.675, -11.924], [5.6, 6.527, -11.86], [2.134, 6.559, -11.837], [-1.919, 5.688, -11.644], [-3.812, 6.773, -10.711], [-0.016, 6.79, -10.693], [-1.909, 3.499, -10.679], [1.736, 2.344, -10.576], [3.826, 4.205, -10.557], [5.939, 2.225, -10.507], [0.35, 0.375, -10.488], [7.398, 0.336, -10.456], [3.759, 1.059, -10.468], [3.886, 7.224, -10.41], [-3.836, 6.694, -8.323], [1.833, 3.237, -8.299], [5.823, 3.26, -8.276], [0.004, 6.694, -8.312], [-1.92, 3.356, -8.302], [3.862, 0.069, -8.262], [5.767, 9.983, -8.2], [3.855, 6.613, -8.178], [1.962, 9.986, -8.173], [3.826, 4.329, -7.509], [-1.916, 7.807, -7.514], [7.701, 4.471, -7.504], [-0.008, 4.469, -7.493], [5.786, 7.749, -7.46], [9.636, 1.145, -7.461], [1.923, 7.749, -7.456], [1.925, 1.075, -7.402], [5.79, 1.08, -7.402], [7.693, 4.442, -5.104], [5.77, 7.773, -5.104], [9.616, 1.11, -5.104], [0.0, 4.442, -5.104], [-1.923, 7.773, -5.104], [1.923, 1.11, -5.104], [3.846, 4.442, -5.104], [1.923, 7.773, -5.104], [5.77, 1.11, -5.104], [-1.923, 5.552, -4.318], [-3.846, 8.883, -4.318], [0.0, 2.221, -4.318], [1.923, 5.552, -4.318], [0.0, 8.883, -4.318], [3.846, 2.221, -4.318], [5.77, 5.552, -4.318], [3.846, 8.883, -4.318], [7.693, 2.221, -4.318], [-1.923, 5.552, -1.963], [-3.846, 8.883, -1.963], [0.0, 2.221, -1.963], [1.923, 5.552, -1.963], [0.0, 8.883, -1.963], [3.846, 2.221, -1.963], [5.77, 5.552, -1.963], [3.846, 8.883, -1.963], [7.693, 2.221, -1.963], [0.0, 6.662, -1.178], [-1.923, 9.993, -1.178], [1.923, 3.331, -1.178], [3.846, 6.662, -1.178], [1.923, 9.993, -1.178], [5.77, 3.331, -1.178], [-3.846, 6.662, -1.178], [0.0, 0.0, -1.178], [-1.923, 3.331, -1.178], [0.0, 6.662, 1.178], [-1.923, 9.993, 1.178], [1.923, 3.331, 1.178], [3.846, 6.662, 1.178], [1.923, 9.993, 1.178], [5.77, 3.331, 1.178], [-3.846, 6.662, 1.178], [5.77, 9.993, 1.178], [-1.923, 3.331, 1.178], [1.923, 7.773, 1.963], [5.77, 1.11, 1.963], [3.846, 4.442, 1.963], [5.77, 7.773, 1.963], [9.616, 1.11, 1.963], [7.693, 4.442, 1.963], [-1.923, 7.773, 1.963], [1.923, 1.11, 1.963], [0.0, 4.442, 1.963], [1.923, 7.773, 4.318], [5.77, 1.11, 4.318], [3.846, 4.442, 4.318], [5.77, 7.773, 4.318], [9.616, 1.11, 4.318], [7.693, 4.442, 4.318], [-1.923, 7.773, 4.318], [1.923, 1.11, 4.318], [0.0, 4.442, 4.318], [3.846, 8.883, 5.104], [7.693, 2.221, 5.104], [5.77, 5.552, 5.104], [-3.846, 8.883, 5.104], [0.0, 2.221, 5.104], [-1.923, 5.552, 5.104], [0.0, 8.883, 5.104], [3.846, 2.221, 5.104], [1.923, 5.552, 5.104], [-3.799, 8.926, 7.403], [7.72, 2.223, 7.439], [3.858, 8.895, 7.446], [0.01, 2.281, 7.449], [-0.012, 8.872, 7.477], [3.796, 2.213, 7.477], [1.897, 5.539, 7.496], [5.822, 5.581, 7.501], [-1.884, 5.619, 7.509], [0.028, 0.031, 8.119], [5.767, 3.303, 8.15], [3.851, 6.668, 8.181], [1.924, 9.99, 8.191], [-1.932, 3.373, 8.242], [-3.805, 6.748, 8.357], [-1.914, 9.975, 8.392], [0.025, 6.686, 8.447], [1.888, 3.344, 8.425], [-5.098, 9.918, 10.348], [-3.593, 8.075, 10.481], [5.67, 2.999, 10.451], [4.077, 6.71, 10.51], [7.534, 0.028, 10.526], [9.693, 3.14, 10.583], [2.93, 1.68, 10.736], [1.41, 5.295, 10.866], [-0.681, 8.146, 11.054], [7.35, 5.34, 11.349], [4.244, 4.568, 11.482], [5.757, 7.985, 11.512], [7.672, 2.196, 11.563], [2.39, 8.074, 11.69], [-1.287, 5.001, 11.842], [5.388, 0.915, 11.729], [10.147, 0.606, 12.121], [-3.927, 8.093, 13.428], [-0.089, 3.556, 13.467], [5.786, 3.416, 13.466], [2.758, 3.806, 13.417], [8.768, 3.191, 13.774], [1.271, 7.167, 13.606], [4.266, 6.824, 13.765], [3.991, 1.46, 13.65], [7.01, 0.23, 13.873], [-1.319, 6.203, 14.34], [1.303, 1.288, 14.545], [-1.703, 9.422, 15.386], [4.164, 9.831, 15.451], [7.149, 5.2, 15.313], [1.425, 4.835, 15.583], [-1.288, 3.108, 16.552], [-4.542, 8.172, 16.587], [4.266, 2.814, 16.325], [1.373, 7.944, 16.551], [1.44, 1.413, 17.687], [-1.588, 6.414, 17.532], [7.305, 1.346, 17.101], [4.265, 6.256, 17.264], [7.147, 4.714, 18.585], [4.295, 9.688, 18.665], [1.361, 4.739, 18.763], [-1.488, 9.692, 18.612], [-1.49, 3.05, 19.832], [-4.329, 8.038, 19.672], [4.228, 3.031, 19.745], [1.368, 8.055, 19.837], [4.284, 6.383, 20.666], [7.154, 1.396, 20.402], [-1.51, 6.371, 20.735], [1.362, 1.365, 20.83]]}, "structure_relaxed_in_r2scan": {"lattice_angstrom": [[11.539, 0.0, 0.0], [-5.77, 9.993, 0.0], [-2.528, -4.365, 37.847]], "species": ["Mg", "Mg", "Mg", "Mg", "Y", "Y", "Y", "Y", "Mg", "Mg", "Mg", "Mg", "Y", "Y", "Y", "Si", "Y", "Si", "Si", "Si", "Si", "Si", "Si", "Si", "Si", "Si", "Si", "Si", "Y", "Si", "Si", "Si", "Si", "Si", "Si", "Si", "Si", "Si", "Si", "Si", "Si", "Si", "Si", "Si", "Si", "Si", "Si", "Si", "Si", "Si", "Si", "Si", "Si", "Si", "Si", "Si", "Si", "Si", "Si", "Si", "Si", "Si", "Si", "Si", "Si", "Si", "Si", "Si", "Si", "Si", "Si", "Si", "Si", "Si", "Si", "Si", "Si", "Si", "Si", "Si", "Si", "Si", "Si", "Si", "Si", "Si", "Si", "Si", "Si", "Si", "Si", "Si", "Si", "Si", "Si", "Si", "Si", "Si", "Si", "Si", "Si", "Si", "Si", "Si", "Si", "Si", "Si", "Si", "Si", "Si", "Si", "Si", "Si", "Si", "Si", "Si", "Si", "Si", "Si", "Si", "Si", "Si", "Si", "Si", "Si", "Si", "Si", "Si", "Si", "Si", "Si", "Si", "Si", "Si", "Si", "Si", "Si", "Si", "Si", "Si", "Si", "Si", "Si", "Si", "Si", "Si", "Si", "Si", "Y", "Y", "Y", "Y", "Si", "Si", "Si", "Si", "Si", "Si", "Y", "Mg", "Si", "Mg", "Mg", "Mg", "Si", "Y", "Si", "Y", "Y", "Y", "Mg", "Mg", "Mg", "Mg", "Y", "Y", "Y", "Y", "Mg", "Mg", "Mg", "Mg", "Y", "Y", "Y", "Y", "Mg", "Mg", "Mg", "Mg", "Y", "Y", "Y", "Y"], "cartesian_positions_angstrom": [[6.924, 4.167, -15.975], [-1.876, 8.935, -15.928], [0.895, 4.131, -15.888], [3.888, 9.075, -15.842], [3.916, 2.429, -15.107], [9.665, 2.211, -14.726], [1.182, 7.49, -14.673], [6.553, 7.506, -14.692], [-1.954, 5.755, -14.314], [6.642, 0.764, -13.908], [3.843, 5.54, -13.834], [1.154, 0.828, -13.916], [6.849, 4.095, -12.669], [0.597, 4.296, -12.555], [-1.877, 8.879, -12.538], [4.584, 1.905, -12.549], [3.881, 9.148, -12.387], [-0.72, 1.881, -12.016], [8.441, 1.87, -11.989], [-4.666, 8.677, -11.976], [0.888, 8.636, -11.935], [5.574, 6.502, -11.86], [2.136, 6.534, -11.866], [-1.939, 5.718, -11.667], [-3.844, 6.775, -10.722], [0.001, 6.77, -10.696], [-1.921, 3.51, -10.695], [1.714, 2.341, -10.547], [3.841, 4.234, -10.54], [5.939, 2.2, -10.547], [0.334, 0.362, -10.49], [7.416, 0.317, -10.466], [3.732, 1.034, -10.466], [3.863, 7.263, -10.39], [-3.845, 6.684, -8.335], [1.829, 3.234, -8.285], [5.811, 3.248, -8.287], [0.009, 6.683, -8.318], [-1.926, 3.35, -8.31], [3.872, 0.066, -8.255], [5.768, 9.968, -8.198], [3.85, 6.605, -8.177], [1.966, 9.974, -8.179], [3.824, 4.32, -7.486], [-1.92, 7.795, -7.519], [7.689, 4.46, -7.506], [-0.014, 4.464, -7.487], [5.781, 7.738, -7.457], [9.637, 1.141, -7.462], [1.922, 7.741, -7.452], [1.923, 1.071, -7.4], [5.8, 1.08, -7.398], [7.693, 4.442, -5.104], [5.77, 7.773, -5.104], [9.616, 1.11, -5.104], [0.0, 4.442, -5.104], [-1.923, 7.773, -5.104], [1.923, 1.11, -5.104], [3.846, 4.442, -5.104], [1.923, 7.773, -5.104], [5.77, 1.11, -5.104], [-1.923, 5.552, -4.318], [-3.846, 8.883, -4.318], [0.0, 2.221, -4.318], [1.923, 5.552, -4.318], [0.0, 8.883, -4.318], [3.846, 2.221, -4.318], [5.77, 5.552, -4.318], [3.846, 8.883, -4.318], [7.693, 2.221, -4.318], [-1.923, 5.552, -1.963], [-3.846, 8.883, -1.963], [0.0, 2.221, -1.963], [1.923, 5.552, -1.963], [0.0, 8.883, -1.963], [3.846, 2.221, -1.963], [5.77, 5.552, -1.963], [3.846, 8.883, -1.963], [7.693, 2.221, -1.963], [0.0, 6.662, -1.178], [-1.923, 9.993, -1.178], [1.923, 3.331, -1.178], [3.846, 6.662, -1.178], [1.923, 9.993, -1.178], [5.77, 3.331, -1.178], [-3.846, 6.662, -1.178], [0.0, 0.0, -1.178], [-1.923, 3.331, -1.178], [0.0, 6.662, 1.178], [-1.923, 9.993, 1.178], [1.923, 3.331, 1.178], [3.846, 6.662, 1.178], [1.923, 9.993, 1.178], [5.77, 3.331, 1.178], [-3.846, 6.662, 1.178], [5.77, 9.993, 1.178], [-1.923, 3.331, 1.178], [1.923, 7.773, 1.963], [5.77, 1.11, 1.963], [3.846, 4.442, 1.963], [5.77, 7.773, 1.963], [9.616, 1.11, 1.963], [7.693, 4.442, 1.963], [-1.923, 7.773, 1.963], [1.923, 1.11, 1.963], [0.0, 4.442, 1.963], [1.923, 7.773, 4.318], [5.77, 1.11, 4.318], [3.846, 4.442, 4.318], [5.77, 7.773, 4.318], [9.616, 1.11, 4.318], [7.693, 4.442, 4.318], [-1.923, 7.773, 4.318], [1.923, 1.11, 4.318], [0.0, 4.442, 4.318], [3.846, 8.883, 5.104], [7.693, 2.221, 5.104], [5.77, 5.552, 5.104], [-3.846, 8.883, 5.104], [0.0, 2.221, 5.104], [-1.923, 5.552, 5.104], [0.0, 8.883, 5.104], [3.846, 2.221, 5.104], [1.923, 5.552, 5.104], [-3.791, 8.924, 7.41], [7.706, 2.224, 7.446], [3.853, 8.899, 7.452], [0.006, 2.271, 7.459], [-0.024, 8.871, 7.482], [3.778, 2.2, 7.462], [1.864, 5.532, 7.485], [5.8, 5.581, 7.495], [-1.898, 5.612, 7.507], [0.032, 0.018, 8.144], [5.738, 3.304, 8.139], [3.817, 6.663, 8.172], [1.916, 9.99, 8.206], [-1.945, 3.367, 8.248], [-3.825, 6.739, 8.351], [-1.909, 9.986, 8.382], [0.007, 6.687, 8.43], [1.885, 3.346, 8.413], [-5.043, 9.891, 10.384], [-3.525, 8.057, 10.452], [5.67, 3.063, 10.451], [4.081, 6.742, 10.495], [7.55, 0.033, 10.552], [9.662, 3.11, 10.583], [2.963, 1.722, 10.722], [1.467, 5.351, 10.826], [-0.62, 8.163, 11.04], [7.403, 5.313, 11.403], [4.269, 4.622, 11.499], [5.798, 7.926, 11.477], [7.635, 2.213, 11.617], [2.387, 8.083, 11.73], [-1.213, 4.965, 11.795], [5.43, 0.931, 11.664], [10.143, 0.57, 12.084], [-3.94, 8.102, 13.41], [-0.039, 3.565, 13.46], [5.769, 3.471, 13.519], [2.786, 3.827, 13.451], [8.806, 3.159, 13.806], [1.259, 7.197, 13.644], [4.274, 6.896, 13.748], [4.037, 1.468, 13.64], [7.017, 0.24, 13.871], [-1.369, 6.161, 14.276], [1.32, 1.272, 14.469], [-1.704, 9.406, 15.365], [4.167, 9.846, 15.431], [7.187, 5.191, 15.346], [1.406, 4.852, 15.603], [-1.232, 3.119, 16.567], [-4.575, 8.213, 16.547], [4.219, 2.815, 16.358], [1.387, 7.956, 16.584], [1.424, 1.404, 17.674], [-1.57, 6.433, 17.506], [7.303, 1.372, 17.11], [4.281, 6.242, 17.266], [7.184, 4.701, 18.617], [4.292, 9.666, 18.666], [1.38, 4.73, 18.784], [-1.458, 9.686, 18.586], [-1.464, 3.035, 19.82], [-4.319, 8.03, 19.63], [4.26, 3.009, 19.749], [1.376, 8.035, 19.831], [4.295, 6.377, 20.635], [7.202, 1.374, 20.398], [-1.481, 6.349, 20.709], [1.377, 1.372, 20.829]]}}, {"contact_face": "(111)", "contact_strains_percent": [-5.7, -5.7], "area_angstrom2": 89.7, "formula": "Mg22Si104Y25", "electron_barrier_eV": 0.24, "hole_barrier_eV": 0.88, "interface_energy_J_per_m2": -0.41, "k_mesh": [4, 4, 1], "largest_force_eV_per_angstrom": 0.049, "relaxation_settled": true, "thickest_mixed_layer_angstrom": 2.5, "contact_atoms": 47, "contact_atoms_over_3.6_angstrom_from_the_semiconductors": 22, "structure_from_the_learned_potential": {"lattice_angstrom": [[-1.923, 9.993, 0.0], [-7.693, -6.662, 0.0], [2.122, -1.946, 37.737]], "species": ["Mg", "Mg", "Mg", "Mg", "Si", "Y", "Y", "Y", "Y", "Mg", "Mg", "Si", "Si", "Si", "Si", "Si", "Si", "Si", "Si", "Si", "Si", "Si", "Si", "Si", "Si", "Si", "Si", "Si", "Si", "Si", "Si", "Si", "Si", "Si", "Si", "Si", "Si", "Si", "Si", "Si", "Si", "Si", "Si", "Si", "Si", "Si", "Si", "Si", "Si", "Si", "Si", "Si", "Si", "Si", "Si", "Si", "Si", "Si", "Si", "Si", "Si", "Si", "Si", "Si", "Si", "Si", "Si", "Si", "Si", "Si", "Si", "Si", "Si", "Si", "Si", "Si", "Si", "Si", "Si", "Si", "Si", "Si", "Si", "Si", "Si", "Si", "Si", "Si", "Si", "Si", "Si", "Si", "Si", "Si", "Si", "Si", "Si", "Si", "Si", "Si", "Si", "Si", "Si", "Si", "Si", "Si", "Si", "Si", "Si", "Y", "Y", "Si", "Y", "Y", "Si", "Si", "Mg", "Y", "Si", "Si", "Mg", "Mg", "Mg", "Y", "Y", "Y", "Y", "Mg", "Mg", "Mg", "Mg", "Y", "Y", "Y", "Y", "Mg", "Mg", "Mg", "Mg", "Y", "Y", "Y", "Y", "Mg", "Mg", "Mg", "Mg", "Y", "Y", "Y", "Y"], "cartesian_positions_angstrom": [[-6.772, 5.132, -15.865], [-1.973, 7.568, -15.916], [-5.187, -1.639, -15.721], [-2.35, 2.25, -13.543], [-2.208, 4.955, -13.926], [-9.39, 3.343, -13.711], [-4.218, 6.988, -13.676], [-7.539, -0.071, -13.592], [-5.447, 3.403, -13.447], [-4.211, 0.022, -13.445], [-5.607, -3.403, -13.283], [-7.648, 2.24, -11.539], [-5.756, 5.595, -11.43], [-5.754, -1.131, -11.432], [-1.915, -1.031, -11.532], [-2.0, 5.496, -11.562], [-7.694, -4.417, -11.613], [-3.855, 2.161, -11.327], [-7.72, -0.001, -10.648], [-3.834, 6.731, -10.621], [-9.579, 3.366, -10.648], [-5.772, 3.349, -10.54], [-3.837, -0.042, -10.509], [-1.909, 3.311, -10.618], [-5.796, -3.345, -10.541], [-7.71, -0.004, -8.276], [-3.828, 6.671, -8.26], [-9.607, 3.343, -8.278], [-5.76, 3.338, -8.206], [-1.899, 3.327, -8.258], [-3.837, -0.017, -8.187], [-5.777, -3.334, -8.206], [-5.776, 1.099, -7.471], [-1.919, 7.788, -7.476], [-3.819, 4.447, -7.473], [-1.909, 1.113, -7.462], [-7.696, -2.214, -7.457], [-7.695, 4.439, -7.454], [-3.835, -2.238, -7.455], [-7.693, -2.221, -5.104], [-1.923, 7.773, -5.104], [-5.77, 1.11, -5.104], [-7.693, 4.442, -5.104], [-1.923, 1.11, -5.104], [-3.846, 4.442, -5.104], [-3.846, -2.221, -5.104], [-5.77, -1.11, -4.318], [-7.693, 2.221, -4.318], [-3.846, 2.221, -4.318], [-5.77, 5.552, -4.318], [-7.693, -4.442, -4.318], [-1.923, 5.552, -4.318], [-1.923, -1.11, -4.318], [-5.77, -1.11, -1.963], [-7.693, 2.221, -1.963], [-3.846, 2.221, -1.963], [-5.77, 5.552, -1.963], [-7.693, -4.442, -1.963], [-1.923, 5.552, -1.963], [-1.923, -1.11, -1.963], [-3.846, 0.0, -1.178], [-5.77, 3.331, -1.178], [-1.923, 3.331, -1.178], [-3.846, 6.662, -1.178], [-5.77, -3.331, -1.178], [-7.693, 0.0, -1.178], [-1.923, 9.993, -1.178], [-3.846, 0.0, 1.178], [-5.77, 3.331, 1.178], [-1.923, 3.331, 1.178], [-3.846, 6.662, 1.178], [-5.77, -3.331, 1.178], [-7.693, 0.0, 1.178], [-1.923, 9.993, 1.178], [-1.923, 1.11, 1.963], [-3.846, 4.442, 1.963], [-7.693, -2.221, 1.963], [-1.923, 7.773, 1.963], [-3.846, -2.221, 1.963], [-5.77, 1.11, 1.963], [-7.693, 4.442, 1.963], [-1.923, 1.11, 4.318], [-3.846, 4.442, 4.318], [-7.693, -2.221, 4.318], [-1.923, 7.773, 4.318], [-3.846, -2.221, 4.318], [-5.77, 1.11, 4.318], [-7.693, 4.442, 4.318], [-7.693, -4.442, 5.104], [-1.923, 5.552, 5.104], [-5.77, -1.11, 5.104], [-7.693, 2.221, 5.104], [-1.923, -1.11, 5.104], [-3.846, 2.221, 5.104], [-5.77, 5.552, 5.104], [-7.71, -4.367, 7.448], [-7.729, 2.207, 7.435], [-5.824, -1.063, 7.451], [-1.955, -1.106, 7.427], [-5.78, 5.61, 7.457], [-1.933, 5.514, 7.489], [-3.824, 2.226, 7.532], [-0.042, 0.054, 8.113], [-5.819, 3.36, 8.278], [-5.785, -3.237, 8.345], [-7.726, -0.019, 8.357], [-3.884, -0.067, 8.323], [-1.896, 3.326, 8.486], [-3.83, 6.685, 8.248], [-1.909, 8.08, 10.119], [-7.253, -4.996, 10.399], [-6.649, 3.24, 10.476], [-5.51, 5.956, 10.499], [-3.844, 2.162, 10.564], [-4.128, -0.807, 10.611], [-5.964, -2.426, 10.748], [-6.639, 0.445, 10.856], [-1.098, 4.693, 11.185], [-3.236, 6.375, 12.022], [-9.273, 3.275, 12.737], [-2.202, -1.139, 12.462], [-3.421, 4.188, 13.417], [-6.107, -3.954, 13.191], [-6.434, 2.906, 13.264], [-5.247, -0.646, 13.506], [-1.438, 7.344, 13.888], [-1.577, 1.777, 13.585], [-5.164, 6.46, 14.07], [-8.81, 3.668, 15.525], [-4.018, 1.892, 15.545], [-8.026, -2.144, 14.798], [-6.886, 0.858, 16.453], [-2.951, 5.25, 16.455], [-5.5, -3.08, 16.346], [-2.367, -0.975, 15.929], [-5.881, 4.138, 16.305], [-1.914, 7.873, 18.079], [-4.761, -0.547, 18.271], [-1.162, 2.268, 16.872], [-7.926, -1.722, 18.555], [-3.972, 2.745, 18.749], [-8.227, 4.279, 18.76], [-4.972, 6.618, 18.801], [-6.857, 1.471, 20.086], [-2.633, 5.26, 20.539], [-5.697, -2.894, 20.417], [-1.865, 0.1, 18.938], [-1.211, 2.316, 21.262], [-3.995, -0.238, 21.36], [-2.278, 8.495, 21.399], [-7.676, 4.521, 22.262]]}, "structure_relaxed_in_r2scan": {"lattice_angstrom": [[-1.923, 9.993, 0.0], [-7.693, -6.662, 0.0], [2.072, -1.904, 37.718]], "species": ["Mg", "Mg", "Mg", "Mg", "Si", "Y", "Y", "Y", "Y", "Mg", "Mg", "Si", "Si", "Si", "Si", "Si", "Si", "Si", "Si", "Si", "Si", "Si", "Si", "Si", "Si", "Si", "Si", "Si", "Si", "Si", "Si", "Si", "Si", "Si", "Si", "Si", "Si", "Si", "Si", "Si", "Si", "Si", "Si", "Si", "Si", "Si", "Si", "Si", "Si", "Si", "Si", "Si", "Si", "Si", "Si", "Si", "Si", "Si", "Si", "Si", "Si", "Si", "Si", "Si", "Si", "Si", "Si", "Si", "Si", "Si", "Si", "Si", "Si", "Si", "Si", "Si", "Si", "Si", "Si", "Si", "Si", "Si", "Si", "Si", "Si", "Si", "Si", "Si", "Si", "Si", "Si", "Si", "Si", "Si", "Si", "Si", "Si", "Si", "Si", "Si", "Si", "Si", "Si", "Si", "Si", "Si", "Si", "Si", "Si", "Y", "Y", "Si", "Y", "Y", "Si", "Si", "Mg", "Y", "Si", "Si", "Mg", "Mg", "Mg", "Y", "Y", "Y", "Y", "Mg", "Mg", "Mg", "Mg", "Y", "Y", "Y", "Y", "Mg", "Mg", "Mg", "Mg", "Y", "Y", "Y", "Y", "Mg", "Mg", "Mg", "Mg", "Y", "Y", "Y", "Y"], "cartesian_positions_angstrom": [[-6.803, 5.087, -15.924], [-1.969, 7.536, -15.895], [-5.172, -1.647, -15.739], [-2.399, 2.219, -13.564], [-2.238, 4.932, -13.9], [-9.403, 3.282, -13.718], [-4.198, 6.994, -13.665], [-7.558, -0.068, -13.579], [-5.484, 3.403, -13.463], [-4.25, 0.004, -13.449], [-5.581, -3.43, -13.288], [-7.654, 2.228, -11.544], [-5.761, 5.602, -11.405], [-5.749, -1.113, -11.402], [-1.908, -1.034, -11.54], [-2.003, 5.504, -11.557], [-7.694, -4.404, -11.635], [-3.863, 2.175, -11.332], [-7.725, 0.006, -10.633], [-3.832, 6.741, -10.614], [-9.577, 3.368, -10.657], [-5.793, 3.347, -10.546], [-3.821, -0.032, -10.513], [-1.907, 3.316, -10.626], [-5.808, -3.338, -10.542], [-7.716, -0.004, -8.268], [-3.831, 6.67, -8.257], [-9.611, 3.352, -8.287], [-5.76, 3.34, -8.212], [-1.904, 3.329, -8.265], [-3.833, -0.008, -8.19], [-5.781, -3.329, -8.205], [-5.776, 1.102, -7.471], [-1.921, 7.793, -7.474], [-3.821, 4.446, -7.47], [-1.909, 1.119, -7.458], [-7.701, -2.215, -7.452], [-7.696, 4.441, -7.455], [-3.838, -2.233, -7.453], [-7.693, -2.221, -5.104], [-1.923, 7.773, -5.104], [-5.77, 1.11, -5.104], [-7.693, 4.442, -5.104], [-1.923, 1.11, -5.104], [-3.846, 4.442, -5.104], [-3.846, -2.221, -5.104], [-5.77, -1.11, -4.318], [-7.693, 2.221, -4.318], [-3.846, 2.221, -4.318], [-5.77, 5.552, -4.318], [-7.693, -4.442, -4.318], [-1.923, 5.552, -4.318], [-1.923, -1.11, -4.318], [-5.77, -1.11, -1.963], [-7.693, 2.221, -1.963], [-3.846, 2.221, -1.963], [-5.77, 5.552, -1.963], [-7.693, -4.442, -1.963], [-1.923, 5.552, -1.963], [-1.923, -1.11, -1.963], [-3.846, 0.0, -1.178], [-5.77, 3.331, -1.178], [-1.923, 3.331, -1.178], [-3.846, 6.662, -1.178], [-5.77, -3.331, -1.178], [-7.693, 0.0, -1.178], [-1.923, 9.993, -1.178], [-3.846, 0.0, 1.178], [-5.77, 3.331, 1.178], [-1.923, 3.331, 1.178], [-3.846, 6.662, 1.178], [-5.77, -3.331, 1.178], [-7.693, 0.0, 1.178], [-1.923, 9.993, 1.178], [-1.923, 1.11, 1.963], [-3.846, 4.442, 1.963], [-7.693, -2.221, 1.963], [-1.923, 7.773, 1.963], [-3.846, -2.221, 1.963], [-5.77, 1.11, 1.963], [-7.693, 4.442, 1.963], [-1.923, 1.11, 4.318], [-3.846, 4.442, 4.318], [-7.693, -2.221, 4.318], [-1.923, 7.773, 4.318], [-3.846, -2.221, 4.318], [-5.77, 1.11, 4.318], [-7.693, 4.442, 4.318], [-7.693, -4.442, 5.104], [-1.923, 5.552, 5.104], [-5.77, -1.11, 5.104], [-7.693, 2.221, 5.104], [-1.923, -1.11, 5.104], [-3.846, 2.221, 5.104], [-5.77, 5.552, 5.104], [-7.707, -4.364, 7.451], [-7.693, 2.219, 7.438], [-5.808, -1.074, 7.457], [-1.945, -1.104, 7.422], [-5.741, 5.615, 7.456], [-1.913, 5.52, 7.482], [-3.808, 2.226, 7.524], [-0.018, 0.043, 8.101], [-5.793, 3.372, 8.299], [-5.756, -3.25, 8.353], [-7.711, -0.006, 8.358], [-3.864, -0.073, 8.332], [-1.894, 3.338, 8.48], [-3.795, 6.691, 8.259], [-1.924, 8.095, 10.154], [-7.262, -4.962, 10.377], [-6.655, 3.258, 10.493], [-5.534, 5.971, 10.496], [-3.862, 2.159, 10.572], [-4.147, -0.809, 10.622], [-6.031, -2.397, 10.745], [-6.672, 0.439, 10.906], [-1.166, 4.676, 11.181], [-3.27, 6.391, 12.058], [-9.256, 3.273, 12.677], [-2.21, -1.145, 12.504], [-3.436, 4.154, 13.363], [-6.102, -3.973, 13.189], [-6.416, 2.901, 13.284], [-5.238, -0.639, 13.523], [-1.389, 7.375, 13.859], [-1.547, 1.764, 13.596], [-5.179, 6.442, 14.084], [-8.801, 3.645, 15.525], [-4.013, 1.9, 15.505], [-8.008, -2.153, 14.732], [-6.896, 0.864, 16.453], [-2.904, 5.267, 16.341], [-5.537, -3.054, 16.351], [-2.378, -0.976, 15.92], [-5.892, 4.14, 16.337], [-1.917, 7.893, 18.036], [-4.762, -0.561, 18.254], [-1.143, 2.274, 16.877], [-7.94, -1.714, 18.597], [-3.952, 2.769, 18.703], [-8.199, 4.282, 18.81], [-4.97, 6.569, 18.717], [-6.861, 1.402, 20.033], [-2.681, 5.276, 20.58], [-5.71, -2.915, 20.461], [-1.876, 0.086, 18.938], [-1.233, 2.344, 21.233], [-4.031, -0.228, 21.351], [-2.289, 8.464, 21.375], [-7.71, 4.458, 22.317]]}}, {"contact_face": "(111)", "contact_strains_percent": [-5.7, -5.7], "area_angstrom2": 89.7, "formula": "Mg23Si114Y22", "electron_barrier_eV": 0.32, "hole_barrier_eV": 0.8, "interface_energy_J_per_m2": -0.27, "rough_electron_barriers_at_the_semiconductors_upper_and_lower_faces_from_the_field_in_its_middle_eV": [0.39, 0.24], "k_mesh": [4, 4, 1], "largest_force_eV_per_angstrom": 0.043, "relaxation_settled": true, "thickest_mixed_layer_angstrom": 4.1, "contact_atoms": 45, "contact_atoms_over_3.6_angstrom_from_the_semiconductors": 18, "structure_from_the_learned_potential": {"lattice_angstrom": [[-1.923, 9.993, 0.0], [-7.693, -6.662, 0.0], [1.404, 6.735, 38.775]], "species": ["Mg", "Mg", "Mg", "Mg", "Si", "Y", "Y", "Si", "Y", "Y", "Mg", "Mg", "Mg", "Si", "Si", "Si", "Si", "Si", "Si", "Si", "Si", "Si", "Si", "Si", "Si", "Si", "Si", "Si", "Si", "Si", "Si", "Si", "Si", "Si", "Si", "Si", "Si", "Si", "Si", "Si", "Si", "Si", "Si", "Si", "Si", "Si", "Si", "Si", "Si", "Si", "Si", "Si", "Si", "Si", "Si", "Si", "Si", "Si", "Si", "Si", "Si", "Si", "Si", "Si", "Si", "Si", "Si", "Si", "Si", "Si", "Si", "Si", "Si", "Si", "Si", "Si", "Si", "Si", "Si", "Si", "Si", "Si", "Si", "Si", "Si", "Si", "Si", "Si", "Si", "Si", "Si", "Si", "Si", "Si", "Si", "Si", "Si", "Si", "Si", "Si", "Si", "Si", "Si", "Si", "Si", "Si", "Si", "Si", "Si", "Si", "Si", "Si", "Si", "Si", "Si", "Y", "Si", "Si", "Y", "Si", "Si", "Si", "Si", "Si", "Si", "Y", "Y", "Y", "Si", "Mg", "Mg", "Y", "Si", "Mg", "Mg", "Mg", "Mg", "Mg", "Mg", "Y", "Y", "Y", "Y", "Mg", "Mg", "Mg", "Mg", "Y", "Y", "Y", "Y", "Mg", "Mg", "Mg", "Mg", "Y", "Y", "Y", "Y"], "cartesian_positions_angstrom": [[-5.788, -5.8, -16.12], [-1.013, -1.3, -16.178], [-5.93, -0.99, -16.339], [-3.827, 4.142, -14.996], [-1.461, 5.128, -13.814], [-6.49, -2.943, -13.77], [-3.684, 6.926, -13.522], [-6.082, 5.288, -13.973], [-9.429, 3.476, -13.44], [-3.797, 0.013, -13.829], [-5.811, 2.664, -13.404], [-1.943, 2.573, -13.191], [-7.636, 0.71, -14.432], [-1.897, -0.993, -11.502], [-1.84, 5.492, -11.468], [-7.655, -4.407, -11.358], [-5.729, -1.045, -11.599], [-3.884, 2.175, -11.402], [-5.817, 5.55, -11.556], [-7.705, 2.166, -11.469], [-3.83, 6.693, -10.678], [-9.573, 3.349, -10.528], [-5.728, -3.237, -10.627], [-3.848, -0.021, -10.573], [-1.946, 3.315, -10.509], [-5.8, 3.347, -10.594], [-7.634, -0.024, -10.619], [-3.838, 6.666, -8.295], [-9.6, 3.331, -8.199], [-5.757, -3.309, -8.264], [-3.851, -0.009, -8.226], [-1.926, 3.329, -8.186], [-5.769, 3.34, -8.24], [-7.678, -0.007, -8.263], [-3.833, -2.225, -7.464], [-7.681, 4.463, -7.462], [-1.909, 7.759, -7.472], [-1.927, 1.1, -7.454], [-3.851, 4.453, -7.465], [-5.773, 1.114, -7.464], [-7.679, -2.216, -7.46], [-7.693, -2.221, -5.104], [-1.923, 7.773, -5.104], [-5.77, 1.11, -5.104], [-7.693, 4.442, -5.104], [-1.923, 1.11, -5.104], [-3.846, 4.442, -5.104], [-3.846, -2.221, -5.104], [-5.77, -1.11, -4.318], [-7.693, 2.221, -4.318], [-3.846, 2.221, -4.318], [-5.77, 5.552, -4.318], [-7.693, -4.442, -4.318], [-1.923, 5.552, -4.318], [-1.923, -1.11, -4.318], [-5.77, -1.11, -1.963], [-7.693, 2.221, -1.963], [-3.846, 2.221, -1.963], [-5.77, 5.552, -1.963], [-7.693, -4.442, -1.963], [-1.923, 5.552, -1.963], [-1.923, -1.11, -1.963], [-3.846, 0.0, -1.178], [-5.77, 3.331, -1.178], [-1.923, 3.331, -1.178], [-3.846, 6.662, -1.178], [-5.77, -3.331, -1.178], [-7.693, 0.0, -1.178], [-1.923, 9.993, -1.178], [-3.846, 0.0, 1.178], [-5.77, 3.331, 1.178], [-1.923, 3.331, 1.178], [-3.846, 6.662, 1.178], [-5.77, -3.331, 1.178], [-7.693, 0.0, 1.178], [-1.923, 9.993, 1.178], [-1.923, 1.11, 1.963], [-3.846, 4.442, 1.963], [-7.693, -2.221, 1.963], [-1.923, 7.773, 1.963], [-3.846, -2.221, 1.963], [-5.77, 1.11, 1.963], [-7.693, 4.442, 1.963], [-1.923, 1.11, 4.318], [-3.846, 4.442, 4.318], [-7.693, -2.221, 4.318], [-1.923, 7.773, 4.318], [-3.846, -2.221, 4.318], [-5.77, 1.11, 4.318], [-7.693, 4.442, 4.318], [-7.693, -4.442, 5.104], [-1.923, 5.552, 5.104], [-5.77, -1.11, 5.104], [-7.693, 2.221, 5.104], [-1.923, -1.11, 5.104], [-3.846, 2.221, 5.104], [-5.77, 5.552, 5.104], [-1.906, 5.571, 7.42], [-7.718, 2.188, 7.446], [-3.885, 2.191, 7.448], [-5.761, 5.517, 7.469], [-1.954, -1.107, 7.476], [-5.789, -1.077, 7.47], [-7.784, -4.409, 7.523], [-3.803, 6.655, 8.22], [-5.78, -3.326, 8.182], [-0.02, -0.015, 8.253], [-7.717, -0.026, 8.293], [-5.794, 3.28, 8.251], [-2.108, 3.427, 8.33], [-3.854, 0.002, 8.32], [-3.529, 6.472, 10.555], [-5.594, -3.314, 10.506], [-9.324, 3.139, 10.589], [-5.502, 3.376, 10.588], [-0.741, 2.497, 10.756], [-3.255, 4.075, 10.704], [-3.591, -0.23, 10.707], [-7.185, 1.097, 10.834], [-3.558, -2.505, 11.373], [-7.496, 4.461, 11.394], [-7.118, -1.809, 11.678], [-2.162, 7.887, 11.97], [-1.619, 0.061, 12.064], [-5.385, -0.496, 12.426], [-4.005, 1.999, 12.88], [-1.954, 5.186, 13.012], [-5.303, -3.348, 13.511], [-4.702, 4.756, 14.156], [-7.044, 3.45, 13.775], [-0.683, 1.702, 14.118], [-4.126, 8.04, 14.097], [-4.829, -0.529, 14.712], [-7.398, 0.564, 14.293], [-2.758, 3.632, 15.759], [-7.487, -2.304, 15.552], [-9.118, 2.704, 15.9], [-2.902, 0.608, 16.019], [-4.444, 5.974, 16.547], [-4.991, -1.489, 17.36], [-0.706, 1.912, 17.481], [-5.659, 2.302, 16.619], [-1.168, 6.511, 17.326], [-6.651, 0.479, 19.799], [-3.006, 4.127, 18.813], [-5.415, -4.711, 16.587], [-1.656, -1.376, 18.315], [-5.594, 6.012, 19.41], [-8.122, 3.164, 19.155], [-3.575, 1.042, 19.4], [-7.381, -2.624, 19.553], [-4.779, -1.555, 21.033], [-0.752, 1.219, 20.751], [-5.371, 3.24, 20.952], [-1.982, 6.546, 20.522], [-2.311, 3.529, 22.236], [-7.891, 2.003, 22.553], [-1.904, -1.324, 22.057], [-5.864, -4.384, 22.153]]}, "structure_relaxed_in_r2scan": {"lattice_angstrom": [[-1.923, 9.993, 0.0], [-7.693, -6.662, 0.0], [1.488, 6.636, 38.842]], "species": ["Mg", "Mg", "Mg", "Mg", "Si", "Y", "Y", "Si", "Y", "Y", "Mg", "Mg", "Mg", "Si", "Si", "Si", "Si", "Si", "Si", "Si", "Si", "Si", "Si", "Si", "Si", "Si", "Si", "Si", "Si", "Si", "Si", "Si", "Si", "Si", "Si", "Si", "Si", "Si", "Si", "Si", "Si", "Si", "Si", "Si", "Si", "Si", "Si", "Si", "Si", "Si", "Si", "Si", "Si", "Si", "Si", "Si", "Si", "Si", "Si", "Si", "Si", "Si", "Si", "Si", "Si", "Si", "Si", "Si", "Si", "Si", "Si", "Si", "Si", "Si", "Si", "Si", "Si", "Si", "Si", "Si", "Si", "Si", "Si", "Si", "Si", "Si", "Si", "Si", "Si", "Si", "Si", "Si", "Si", "Si", "Si", "Si", "Si", "Si", "Si", "Si", "Si", "Si", "Si", "Si", "Si", "Si", "Si", "Si", "Si", "Si", "Si", "Si", "Si", "Si", "Si", "Y", "Si", "Si", "Y", "Si", "Si", "Si", "Si", "Si", "Si", "Y", "Y", "Y", "Si", "Mg", "Mg", "Y", "Si", "Mg", "Mg", "Mg", "Mg", "Mg", "Mg", "Y", "Y", "Y", "Y", "Mg", "Mg", "Mg", "Mg", "Y", "Y", "Y", "Y", "Mg", "Mg", "Mg", "Mg", "Y", "Y", "Y", "Y"], "cartesian_positions_angstrom": [[-5.842, -5.612, -16.115], [-1.052, -1.232, -16.083], [-5.991, -0.874, -16.325], [-3.84, 4.228, -15.1], [-1.432, 5.102, -13.827], [-6.454, -2.912, -13.75], [-3.651, 6.909, -13.51], [-6.072, 5.303, -13.981], [-9.469, 3.486, -13.456], [-3.776, 0.018, -13.837], [-5.722, 2.68, -13.435], [-1.979, 2.56, -13.246], [-7.704, 0.772, -14.337], [-1.906, -1.001, -11.5], [-1.845, 5.472, -11.473], [-7.676, -4.408, -11.372], [-5.732, -1.061, -11.563], [-3.89, 2.164, -11.402], [-5.832, 5.536, -11.565], [-7.708, 2.156, -11.494], [-3.851, 6.691, -10.667], [-9.578, 3.338, -10.54], [-5.739, -3.261, -10.618], [-3.85, -0.03, -10.568], [-1.959, 3.302, -10.52], [-5.809, 3.333, -10.6], [-7.648, -0.03, -10.626], [-3.842, 6.652, -8.288], [-9.608, 3.328, -8.208], [-5.762, -3.324, -8.259], [-3.852, -0.014, -8.227], [-1.928, 3.33, -8.192], [-5.776, 3.334, -8.246], [-7.685, -0.01, -8.27], [-3.838, -2.233, -7.464], [-7.684, 4.451, -7.459], [-1.914, 7.755, -7.474], [-1.929, 1.1, -7.453], [-3.856, 4.443, -7.46], [-5.775, 1.108, -7.464], [-7.683, -2.218, -7.459], [-7.693, -2.221, -5.104], [-1.923, 7.773, -5.104], [-5.77, 1.11, -5.104], [-7.693, 4.442, -5.104], [-1.923, 1.11, -5.104], [-3.846, 4.442, -5.104], [-3.846, -2.221, -5.104], [-5.77, -1.11, -4.318], [-7.693, 2.221, -4.318], [-3.846, 2.221, -4.318], [-5.77, 5.552, -4.318], [-7.693, -4.442, -4.318], [-1.923, 5.552, -4.318], [-1.923, -1.11, -4.318], [-5.77, -1.11, -1.963], [-7.693, 2.221, -1.963], [-3.846, 2.221, -1.963], [-5.77, 5.552, -1.963], [-7.693, -4.442, -1.963], [-1.923, 5.552, -1.963], [-1.923, -1.11, -1.963], [-3.846, 0.0, -1.178], [-5.77, 3.331, -1.178], [-1.923, 3.331, -1.178], [-3.846, 6.662, -1.178], [-5.77, -3.331, -1.178], [-7.693, 0.0, -1.178], [-1.923, 9.993, -1.178], [-3.846, 0.0, 1.178], [-5.77, 3.331, 1.178], [-1.923, 3.331, 1.178], [-3.846, 6.662, 1.178], [-5.77, -3.331, 1.178], [-7.693, 0.0, 1.178], [-1.923, 9.993, 1.178], [-1.923, 1.11, 1.963], [-3.846, 4.442, 1.963], [-7.693, -2.221, 1.963], [-1.923, 7.773, 1.963], [-3.846, -2.221, 1.963], [-5.77, 1.11, 1.963], [-7.693, 4.442, 1.963], [-1.923, 1.11, 4.318], [-3.846, 4.442, 4.318], [-7.693, -2.221, 4.318], [-1.923, 7.773, 4.318], [-3.846, -2.221, 4.318], [-5.77, 1.11, 4.318], [-7.693, 4.442, 4.318], [-7.693, -4.442, 5.104], [-1.923, 5.552, 5.104], [-5.77, -1.11, 5.104], [-7.693, 2.221, 5.104], [-1.923, -1.11, 5.104], [-3.846, 2.221, 5.104], [-5.77, 5.552, 5.104], [-1.892, 5.573, 7.423], [-7.718, 2.169, 7.437], [-3.876, 2.196, 7.449], [-5.77, 5.524, 7.475], [-1.95, -1.106, 7.47], [-5.802, -1.07, 7.474], [-7.781, -4.404, 7.522], [-3.801, 6.654, 8.208], [-5.786, -3.311, 8.233], [-0.011, -0.016, 8.226], [-7.717, -0.02, 8.343], [-5.798, 3.277, 8.221], [-2.103, 3.434, 8.351], [-3.854, -0.004, 8.307], [-3.546, 6.456, 10.535], [-5.596, -3.361, 10.578], [-9.354, 3.152, 10.559], [-5.506, 3.217, 10.544], [-0.619, 2.655, 10.789], [-3.289, 4.042, 10.718], [-3.676, -0.214, 10.696], [-7.284, 0.939, 11.005], [-3.574, -2.481, 11.342], [-7.469, 4.364, 11.357], [-7.267, -1.74, 12.354], [-2.281, 8.003, 12.075], [-1.682, 0.237, 11.972], [-5.228, -0.632, 12.601], [-4.063, 1.968, 12.902], [-2.34, 5.366, 13.122], [-5.198, -3.527, 13.464], [-4.951, 4.554, 14.458], [-7.353, 3.36, 13.792], [-0.77, 1.621, 14.149], [-4.429, 8.399, 14.01], [-4.872, -0.112, 14.913], [-7.566, 0.523, 14.285], [-2.797, 3.647, 15.88], [-7.51, -2.278, 15.134], [-9.244, 2.595, 16.067], [-2.805, 0.584, 16.326], [-4.165, 6.267, 16.49], [-5.141, -1.552, 17.324], [-0.392, 2.197, 17.378], [-5.729, 2.213, 16.522], [-0.979, 6.332, 17.417], [-6.676, 0.5, 19.868], [-2.956, 4.129, 18.916], [-5.068, -4.773, 16.459], [-1.53, -1.339, 18.515], [-5.555, 6.135, 19.434], [-7.999, 3.311, 19.193], [-3.598, 1.031, 19.455], [-7.352, -2.633, 19.815], [-4.795, -1.493, 21.208], [-0.764, 1.224, 20.72], [-5.332, 3.302, 21.02], [-1.973, 6.549, 20.562], [-2.246, 3.603, 22.348], [-7.866, 1.932, 22.55], [-1.891, -1.321, 22.109], [-5.799, -4.359, 22.206]]}}], "notes_on_the_results": {"notes": ["at electron barriers under 0.11 eV the Fermi level is inside r²SCAN's own conduction band, whose electrons may hold the barrier up", "in all of its cells the two crystals have mixed, so the interface isn't abrupt: the barrier there is that of the mixed layer found, and not of the contact's own crystal and face, and the interface energy includes the heat of that reaction, as far as this thin cell and short search let it go", "the search could add or remove atoms at the chemical potentials given, as if from a reservoir, and the interface energy includes what that gained; had the two crystals been their only source, with pure elements left over, the same cells would give −0.32 J/m², or less if those elements reacted in turn", "in cells 2 and 3 the thin contact has sheared, changed its structure or lost its order, as most atoms in its middle have left its crystal's sites, and the interface energy includes what that gained"]}, "run_times": ["structure search with the learned potential PET-MAD, 3 runs (151 to 194 atoms): 594 to 630 s each on 16 vCPUs (Intel Xeon).", "r²SCAN relaxation in our DFT code, 3 runs (151 to 194 atoms): 190 to 278 s each on 16 vCPUs (AMD EPYC, Intel Xeon).", "r²SCAN single point in our DFT code (194 atoms): 720 s on 16 vCPUs (AMD EPYC).", "r²SCAN single point in our DFT code, 2 runs (151 to 159 atoms): 142 to 153 s each on 16 vCPUs (AMD EPYC)."]}